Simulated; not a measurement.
{"formula": "SrMg9Zn3", "space_group": "C2/m", "property": "electric field gradients and quadrupole couplings", "method": {"name": "r²SCAN", "program": "dft", "known_error": "In our tests on 74 crystals, 83 quadrupole couplings of various elements lay typically 10% from the measured ones, and within 25% four times in five, though small ones can be far off."}, "notes": ["The gradients are for atoms at rest. Vzz is the tensor's principal value of largest size. A coupling is the size of eQVzz/h, for the isotope's tabulated quadrupole moment Q (Stone, IAEA, INDC(NDS)-0833, 2021). A site's number counts its element's sites in the structure's order."], "caution": "Some of these results are doubtful; see the notes after them.", "structure": {"cell": {"a": 5.617, "b": 14.251, "c": 7.538, "beta": 110.44}, "sites": [["Sr", "2a", 0, 0, 0], ["Mg", "2c", 0, 0, 0.5], ["Mg", "8j", 0.0978, 0.3883, 0.2145], ["Mg", "8j", 0.1668, 0.1794, 0.3437], ["Zn", "2d", 0, 0.5, 0.5], ["Zn", "4e", 0.25, 0.25, 0]], "relaxed_in": "r²SCAN", "starting_structure": "a calculated one from the Alexandria database"}, "values": {"sites": {"Sr": {"Vzz_1e21_V_per_m2": -1.49, "asymmetry": 0.22, "isotope": "87Sr", "quadrupole_coupling_size_MHz": 11.0, "highest_NQR_line_MHz": 1.82}, "Mg1": {"Vzz_1e21_V_per_m2": -0.38, "asymmetry": 0.42, "isotope": "25Mg", "quadrupole_coupling_size_MHz": 1.85, "highest_NQR_line_MHz": 0.537}, "Mg2": {"Vzz_1e21_V_per_m2": 0.65, "asymmetry": 0.69, "isotope": "25Mg", "quadrupole_coupling_size_MHz": 3.15, "highest_NQR_line_MHz": 0.876}, "Mg3": {"Vzz_1e21_V_per_m2": 0.21, "asymmetry": 0.2, "isotope": "25Mg", "quadrupole_coupling_size_MHz": 0.988, "highest_NQR_line_MHz": 0.294}, "Zn1": {"Vzz_1e21_V_per_m2": 1.04, "asymmetry": 0.81, "Vzz_axis": "along b", "isotope": "67Zn", "quadrupole_coupling_size_MHz": 3.06, "highest_NQR_line_MHz": 0.835}, "Zn2": {"Vzz_1e21_V_per_m2": -1.09, "asymmetry": 0.28, "Vzz_axis": "at 78° to its shortest bond (to Zn)", "isotope": "67Zn", "quadrupole_coupling_size_MHz": 3.21, "highest_NQR_line_MHz": 0.949}}}, "ground_state": {"method": "r²SCAN", "program": "dft", "energy_above_hull_meV_per_atom": 12, "magnetic_order": "none"}, "notes_on_the_results": {"notes": ["At Zn1, a coarser mesh of k-points changes the gradient by 10%.", "At Zn2, a coarser mesh of k-points changes the gradient by 18%.", "At Sr, Mg1, Mg2 and Mg3, a coarser mesh of k-points may change the gradient by up to a quarter, or by 0.04 × 10²¹ V/m² where it is small.", "Where the asymmetry is near 1, Vzz's sign and axis say little."]}, "run_times": {"this_property": ["r²SCAN single point with electric field gradients, 2 runs (13 atoms): 14 s (375 k-points) and 28 s (756 k-points) on 16 vCPUs (AMD EPYC)."]}}